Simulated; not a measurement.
{"material": "monolayer SnO on Ti(11-20)", "family": "contacts to monolayer semiconductors", "design": {"channel": "SnO", "contact": "Ti", "face": "(11-20)"}, "system": "monolayer SnO on Ti(11-20)", "channel": "SnO", "contact": "Ti", "contact_structure": "hcp", "contact_face": "(11-20)", "method": "One unstrained sheet on a slab of the contact, relaxed in r²SCAN+rVV10 by our DFT code, with 0.1 eV of Gaussian smearing, from a structure that the learned potential PET-MAD had chosen and relaxed. The free sheet's HSE06 band edges, with spin–orbit shifts from r²SCAN in VASP, are placed by the electrostatic potential at the sheet's innermost atoms. The values are the cells' weighted mean.", "check_against_measurements": {"summary": "Against published spectra of 18 monolayers on clean conductors (such as those of Bruix et al.), hole barriers were 0.20 eV off (root mean square, and 0.64 at worst), and the change from one channel to another 0.13 eV off, while three monolayer transistors' electron barriers (Xing et al. and Liu et al.) were 0.16 to 0.63 eV under the calculated ones. The change from one contact to another is much less sure: in those spectra it was 0.23 eV off, no better than predicting no change (0.20), and in devices, mostly of thicker flakes that were calculated as one sheet, it was 0.34 eV off against 0.42, a gain that rests on one laboratory's series, with only 5 of 14 large calculated changes measured at half their size or more. One more measured contact gave no result, as its relaxation didn't settle. A later comparison, with one spectrum each of MoSSe, WSSe, PtTe₂, phosphorene, arsenene and PbI₂ (such as that of Sakano et al.), was worse: their hole barriers were 0.38 eV off (0.73 for phosphorene), and a change of channel 0.41 eV, against 0.73 for predicting none. Beyond those, only the dichalcogenides of Mo and W, PtSe₂, InSe and GaSe were compared. The other properties, the metallic compounds and most of the other contacts weren't.", "properties": {"electron barrier": {"bar": "missed, with an error of 0.23 eV in a change of contact in spectra, against 0.20 for predicting no change, though it met the bar in devices and, over all the spectra, for a change of channel", "least_change_taken_as_resolved": "0.45 eV"}, "hole barrier": {"bar": "missed, with an error of 0.23 eV in a change of contact in spectra, against 0.20 for predicting no change, though it met the bar in devices and, over all the spectra, for a change of channel", "least_change_taken_as_resolved": "0.45 eV"}}, "failed": {"a barrier's change between two contacts, against spectra": "an error in a change of 0.23 eV, against a bar of 0.40 and 0.20 for predicting no change, though it beat that against devices"}}, "limits": "This is an ideal, clean and static contact to an undoped sheet, unlike a metal that is evaporated straight onto one. The free sheet's edges are moved rigidly, which leaves out the contact's screening of the gap and the mixing of their states. Barriers read from transistors can be far lower. Only pure Fe, Co and Ni have spin, and no charge density wave is looked for, though a contact's free top layer can relax into one. The sheet can shift one thin slab's work function by up to about 0.3 eV.", "caution": "Some of these results are doubtful; see the notes after them.", "definitions": "The electron barrier is the sheet's conduction edge less the Fermi level, and the hole barrier the Fermi level less its valence edge. The spacing is between the two facing planes of atoms. The work of separation parts the two without letting either relax.", "free_sheet": {"structure": "litharge type", "lattice_A": [3.755, 3.755], "ionisation_energy_eV": 6.131, "electron_affinity_eV": 2.143}, "values": {"electron_barrier_eV": 1.956, "hole_barrier_eV": 2.032, "work_function_of_slab_underside_eV": 3.316, "vacuum_level_change_on_adding_sheet_eV": 0.573, "rigid_work_of_separation_J_per_m2": 2.747, "spacing_between_outer_planes_A": 2.237}, "cells": [{"contact_thickness": "6 planes", "contact_strains": [0.0245, -0.0222], "area_A2": 140.99, "weight": 0.5, "values": {"electron_barrier_eV": 1.938, "hole_barrier_eV": 2.051, "work_function_of_slab_underside_eV": 3.319, "vacuum_level_change_on_adding_sheet_eV": 0.52, "rigid_work_of_separation_J_per_m2": 2.707, "spacing_between_outer_planes_A": 2.24}, "largest_force_eV_per_A": 0.029, "structure_from_learned_potential": {"cell_A": [[-7.51, 7.51, 0.0], [-11.265, -7.51, 0.0], [0.0, 0.0, 26.593]], "symbols": ["Sn", "Sn", "O", "O", "Sn", "Sn", "O", "O", "Sn", "Sn", "O", "O", "Sn", "Sn", "O", "O", "Sn", "Sn", "O", "O", "Sn", "Sn", "O", "O", "Sn", "Sn", "O", "O", "Sn", "Sn", "O", "O", "Sn", "Sn", "O", "O", "Sn", "Sn", "O", "O", "Ti", "Ti", "Ti", "Ti", "Ti", "Ti", "Ti", "Ti", "Ti", "Ti", "Ti", "Ti", "Ti", "Ti", "Ti", "Ti", "Ti", "Ti", "Ti", "Ti", "Ti", "Ti", "Ti", "Ti", "Ti", "Ti", "Ti", "Ti", "Ti", "Ti", "Ti", "Ti", "Ti", "Ti", "Ti", "Ti", "Ti", "Ti", "Ti", "Ti", "Ti", "Ti", "Ti", "Ti", "Ti", "Ti", "Ti", "Ti", "Ti", "Ti", "Ti", "Ti", "Ti", "Ti", "Ti", "Ti", "Ti", "Ti", "Ti", "Ti", "Ti", "Ti", "Ti", "Ti", "Ti", "Ti", "Ti", "Ti", "Ti", "Ti", "Ti", "Ti"], "positions_A": [[-23.662, 2.085, 18.516], [-22.052, 4.16, 15.764], [-24.675, 4.627, 16.427], [-22.855, 2.219, 16.505], [-20.639, -2.106, 19.415], [-18.971, -0.18, 16.742], [-20.784, 0.21, 17.991], [-19.162, -1.959, 17.848], [-20.148, 1.935, 19.186], [-18.795, 4.346, 16.619], [-19.85, 3.85, 18.297], [-18.621, 1.618, 17.778], [-20.626, 5.754, 19.036], [-18.585, 8.102, 16.892], [-21.368, 7.814, 18.183], [-18.824, 6.169, 17.77], [-16.758, -2.256, 18.451], [-14.98, -0.118, 16.512], [-16.811, -0.342, 17.658], [-14.687, -2.27, 17.616], [-16.707, 1.878, 18.471], [-14.736, 4.139, 16.619], [-16.856, 4.144, 17.577], [-15.871, 1.853, 16.464], [-16.778, 5.823, 18.951], [-14.692, 7.829, 16.853], [-16.626, 7.876, 17.896], [-14.829, 5.913, 17.892], [-13.296, 1.867, 19.504], [-11.157, 4.097, 15.438], [-13.762, 3.592, 18.344], [-11.356, 1.458, 18.767], [-13.126, 5.498, 19.294], [-11.089, 6.886, 16.844], [-12.765, 7.565, 17.985], [-11.214, 5.453, 18.346], [-9.423, 1.693, 19.593], [-8.037, 3.651, 16.807], [-9.14, 3.466, 18.621], [-6.855, 2.196, 17.837], [-0.05, 0.073, 13.991], [-4.31, 1.595, 14.81], [-6.046, -3.686, 14.045], [-8.718, 2.801, 14.157], [-9.669, -2.519, 14.092], [-14.332, -1.132, 14.063], [-2.693, -1.016, 14.171], [-7.006, 0.216, 14.03], [-8.388, -5.343, 14.541], [-11.498, 1.448, 14.206], [-12.337, -3.538, 14.057], [-5.851, 4.905, 14.561], [-10.582, -5.083, 12.648], [-15.037, -3.673, 12.969], [-5.024, -1.235, 12.779], [-8.112, 5.064, 12.668], [-9.423, 0.109, 12.74], [-13.875, 1.232, 12.72], [-2.079, 1.502, 12.8], [-6.291, 2.703, 12.775], [-7.639, -2.167, 12.526], [-10.765, 3.988, 12.628], [-11.926, -1.009, 12.727], [-16.43, 0.002, 12.775], [-10.013, -2.503, 11.293], [-14.394, -1.252, 11.293], [-4.381, 1.252, 11.293], [-11.265, -7.51, 11.293], [-8.761, 2.503, 11.293], [-5.632, -3.755, 11.293], [-12.62, -3.546, 11.293], [-5.737, 5.215, 11.293], [-6.988, 0.209, 11.293], [-2.608, -1.043, 11.293], [-11.369, 1.46, 11.293], [-8.24, -4.798, 11.293], [-9.387, 0.0, 9.79], [-13.768, 1.252, 9.79], [-15.02, -3.755, 9.79], [-10.639, -5.006, 9.79], [-8.136, 5.006, 9.79], [-5.006, -1.252, 9.79], [-11.995, -1.043, 9.79], [-16.375, 0.209, 9.79], [-6.362, 2.712, 9.79], [-1.982, 1.46, 9.79], [-10.743, 3.964, 9.79], [-7.614, -2.295, 9.79], [-8.761, 2.503, 8.345], [-5.632, -3.755, 8.345], [-14.394, -1.252, 8.345], [-10.013, -2.503, 8.345], [-11.265, -7.51, 8.345], [-4.381, 1.252, 8.345], [-11.369, 1.46, 8.345], [-8.24, -4.798, 8.345], [-5.737, 5.215, 8.345], [-12.62, -3.546, 8.345], [-2.608, -1.043, 8.345], [-6.988, 0.209, 8.345], [-8.136, 5.006, 7.0], [-5.006, -1.252, 7.0], [-13.768, 1.252, 7.0], [-9.387, 0.0, 7.0], [-10.639, -5.006, 7.0], [-15.02, -3.755, 7.0], [-10.743, 3.964, 7.0], [-7.614, -2.295, 7.0], [-16.375, 0.209, 7.0], [-11.995, -1.043, 7.0], [-1.982, 1.46, 7.0], [-6.362, 2.712, 7.0]]}, "structure_after_dft": {"cell_A": [[-7.51, 7.51, 0.0], [-11.265, -7.51, 0.0], [0.0, 0.0, 26.593]], "symbols": ["Sn", "Sn", "O", "O", "Sn", "Sn", "O", "O", "Sn", "Sn", "O", "O", "Sn", "Sn", "O", "O", "Sn", "Sn", "O", "O", "Sn", "Sn", "O", "O", "Sn", "Sn", "O", "O", "Sn", "Sn", "O", "O", "Sn", "Sn", "O", "O", "Sn", "Sn", "O", "O", "Ti", "Ti", "Ti", "Ti", "Ti", "Ti", "Ti", "Ti", "Ti", "Ti", "Ti", "Ti", "Ti", "Ti", "Ti", "Ti", "Ti", "Ti", "Ti", "Ti", "Ti", "Ti", "Ti", "Ti", "Ti", "Ti", "Ti", "Ti", "Ti", "Ti", "Ti", "Ti", "Ti", "Ti", "Ti", "Ti", "Ti", "Ti", "Ti", "Ti", "Ti", "Ti", "Ti", "Ti", "Ti", "Ti", "Ti", "Ti", "Ti", "Ti", "Ti", "Ti", "Ti", "Ti", "Ti", "Ti", "Ti", "Ti", "Ti", "Ti", "Ti", "Ti", "Ti", "Ti", "Ti", "Ti", "Ti", "Ti", "Ti", "Ti", "Ti", "Ti"], "positions_A": [[-23.65, 2.034, 18.308], [-21.989, 4.093, 15.723], [-24.754, 4.7, 16.45], [-23.019, 2.248, 16.267], [-20.736, -2.285, 19.378], [-19.362, -0.14, 16.689], [-21.054, 0.452, 17.805], [-19.442, -1.943, 17.739], [-20.216, 1.704, 19.31], [-18.798, 4.194, 16.547], [-19.644, 3.534, 18.379], [-18.548, 0.943, 18.308], [-20.58, 5.31, 19.037], [-18.911, 8.001, 16.944], [-20.969, 8.12, 17.615], [-19.006, 5.998, 17.719], [-16.616, -2.184, 18.406], [-14.847, 0.042, 16.215], [-16.131, -0.276, 17.825], [-14.647, -2.696, 17.695], [-16.633, 1.64, 18.475], [-14.653, 4.166, 16.64], [-16.769, 4.485, 17.146], [-15.932, 1.938, 16.379], [-16.783, 5.764, 18.826], [-14.76, 7.763, 16.831], [-16.638, 7.728, 17.914], [-14.718, 5.889, 17.962], [-13.319, 1.713, 19.399], [-11.032, 3.788, 15.492], [-13.723, 3.541, 18.421], [-11.328, 1.399, 18.824], [-13.125, 5.413, 19.352], [-11.214, 6.758, 16.71], [-12.775, 7.567, 17.804], [-11.289, 5.41, 18.302], [-9.388, 1.589, 19.576], [-8.011, 3.637, 16.786], [-9.19, 3.348, 18.542], [-6.903, 2.11, 17.812], [0.022, 0.106, 14.03], [-4.427, 1.529, 14.543], [-5.944, -3.632, 14.132], [-8.669, 2.688, 14.198], [-9.783, -2.408, 14.115], [-14.469, -1.244, 13.948], [-2.559, -1.195, 14.205], [-7.064, 0.096, 14.052], [-8.443, -5.177, 14.502], [-11.33, 1.321, 14.218], [-12.285, -3.726, 14.066], [-5.887, 4.93, 14.604], [-10.597, -5.105, 12.628], [-15.075, -3.758, 12.824], [-4.995, -1.201, 12.761], [-8.092, 4.981, 12.706], [-9.389, 0.006, 12.676], [-13.835, 1.253, 12.795], [-2.01, 1.465, 12.752], [-6.342, 2.66, 12.742], [-7.603, -2.244, 12.6], [-10.749, 3.961, 12.669], [-11.941, -1.021, 12.747], [-16.402, 0.121, 12.676], [-10.013, -2.503, 11.284], [-14.394, -1.252, 11.284], [-4.381, 1.252, 11.284], [-11.265, -7.51, 11.284], [-8.761, 2.503, 11.284], [-5.632, -3.755, 11.284], [-12.62, -3.546, 11.284], [-5.737, 5.215, 11.284], [-6.988, 0.209, 11.284], [-2.608, -1.043, 11.284], [-11.369, 1.46, 11.284], [-8.24, -4.798, 11.284], [-9.387, 0.0, 9.82], [-13.768, 1.252, 9.82], [-15.02, -3.755, 9.82], [-10.639, -5.006, 9.82], [-8.136, 5.006, 9.82], [-5.006, -1.252, 9.82], [-11.995, -1.043, 9.82], [-16.375, 0.209, 9.82], [-6.362, 2.712, 9.82], [-1.982, 1.46, 9.82], [-10.743, 3.964, 9.82], [-7.614, -2.295, 9.82], [-8.761, 2.503, 8.375], [-5.632, -3.755, 8.375], [-14.394, -1.252, 8.375], [-10.013, -2.503, 8.375], [-11.265, -7.51, 8.375], [-4.381, 1.252, 8.375], [-11.369, 1.46, 8.375], [-8.24, -4.798, 8.375], [-5.737, 5.215, 8.375], [-12.62, -3.546, 8.375], [-2.608, -1.043, 8.375], [-6.988, 0.209, 8.375], [-8.136, 5.006, 7.025], [-5.006, -1.252, 7.025], [-13.768, 1.252, 7.025], [-9.387, 0.0, 7.025], [-10.639, -5.006, 7.025], [-15.02, -3.755, 7.025], [-10.743, 3.964, 7.025], [-7.614, -2.295, 7.025], [-16.375, 0.209, 7.025], [-11.995, -1.043, 7.025], [-1.982, 1.46, 7.025], [-6.362, 2.712, 7.025]]}}, {"contact_thickness": "7 planes", "contact_strains": [0.0245, -0.0222], "area_A2": 140.99, "weight": 0.5, "values": {"electron_barrier_eV": 1.975, "hole_barrier_eV": 2.014, "work_function_of_slab_underside_eV": 3.312, "vacuum_level_change_on_adding_sheet_eV": 0.626, "rigid_work_of_separation_J_per_m2": 2.786, "spacing_between_outer_planes_A": 2.233}, "largest_force_eV_per_A": 0.035, "structure_from_learned_potential": {"cell_A": [[-7.51, 7.51, 0.0], [-11.265, -7.51, 0.0], [0.0, 0.0, 28.099]], "symbols": ["Sn", "Sn", "O", "O", "Sn", "Sn", "O", "O", "Sn", "Sn", "O", "O", "Sn", "Sn", "O", "O", "Sn", "Sn", "O", "O", "Sn", "Sn", "O", "O", "Sn", "Sn", "O", "O", "Sn", "Sn", "O", "O", "Sn", "Sn", "O", "O", "Sn", "Sn", "O", "O", "Ti", "Ti", "Ti", "Ti", "Ti", "Ti", "Ti", "Ti", "Ti", "Ti", "Ti", "Ti", "Ti", "Ti", "Ti", "Ti", "Ti", "Ti", "Ti", "Ti", "Ti", "Ti", "Ti", "Ti", "Ti", "Ti", "Ti", "Ti", "Ti", "Ti", "Ti", "Ti", "Ti", "Ti", "Ti", "Ti", "Ti", "Ti", "Ti", "Ti", "Ti", "Ti", "Ti", "Ti", "Ti", "Ti", "Ti", "Ti", "Ti", "Ti", "Ti", "Ti", "Ti", "Ti", "Ti", "Ti", "Ti", "Ti", "Ti", "Ti", "Ti", "Ti", "Ti", "Ti", "Ti", "Ti", "Ti", "Ti", "Ti", "Ti", "Ti", "Ti", "Ti", "Ti", "Ti", "Ti", "Ti", "Ti", "Ti", "Ti", "Ti", "Ti", "Ti", "Ti"], "positions_A": [[-23.842, 1.956, 20.414], [-22.015, 3.841, 17.388], [-24.502, 4.577, 17.9], [-22.294, 2.414, 18.978], [-20.676, -2.009, 20.813], [-18.936, -0.195, 18.237], [-20.731, -0.047, 19.415], [-19.0, -2.027, 19.339], [-20.528, 2.036, 20.385], [-18.784, 4.348, 18.109], [-19.789, 3.959, 19.836], [-18.719, 1.636, 19.235], [-20.616, 5.816, 20.545], [-18.613, 8.144, 18.4], [-21.29, 7.895, 19.621], [-18.792, 6.224, 19.257], [-16.719, -2.262, 19.931], [-14.944, -0.162, 18.034], [-16.773, -0.296, 19.177], [-14.644, -2.15, 19.084], [-16.791, 1.897, 19.955], [-14.793, 4.135, 18.154], [-16.816, 4.196, 19.056], [-15.871, 1.9, 17.972], [-16.794, 5.898, 20.422], [-14.684, 7.848, 18.319], [-16.626, 7.919, 19.37], [-14.828, 5.955, 19.358], [-13.287, 1.878, 21.005], [-11.144, 4.03, 16.936], [-13.765, 3.598, 19.857], [-11.358, 1.537, 20.247], [-13.122, 5.524, 20.752], [-11.142, 6.945, 18.256], [-12.776, 7.58, 19.428], [-11.268, 5.472, 19.735], [-9.449, 1.762, 21.099], [-8.041, 3.629, 18.32], [-9.196, 3.494, 20.049], [-6.832, 2.186, 19.298], [-0.029, 0.052, 15.471], [-4.391, 1.372, 15.759], [-6.05, -3.656, 15.582], [-8.727, 2.76, 15.697], [-9.779, -2.49, 15.592], [-14.295, -1.131, 15.575], [-2.63, -1.103, 15.631], [-7.06, 0.127, 15.517], [-8.393, -5.346, 16.068], [-11.521, 1.434, 15.698], [-12.376, -3.611, 15.581], [-5.832, 4.845, 16.092], [-10.551, -5.08, 14.145], [-15.041, -3.683, 14.462], [-5.007, -1.274, 14.234], [-8.08, 5.006, 14.172], [-9.418, 0.077, 14.227], [-13.867, 1.256, 14.203], [-2.024, 1.515, 14.189], [-6.353, 2.683, 14.215], [-7.656, -2.228, 14.02], [-10.756, 3.945, 14.131], [-11.918, -1.019, 14.201], [-16.405, 0.003, 14.263], [-10.013, -2.503, 12.765], [-14.394, -1.252, 12.765], [-4.381, 1.252, 12.765], [-11.265, -7.51, 12.765], [-8.761, 2.503, 12.765], [-5.632, -3.755, 12.765], [-12.62, -3.546, 12.765], [-5.737, 5.215, 12.765], [-6.988, 0.209, 12.765], [-2.608, -1.043, 12.765], [-11.369, 1.46, 12.765], [-8.24, -4.798, 12.765], [-9.387, 0.0, 11.284], [-13.768, 1.252, 11.284], [-15.02, -3.755, 11.284], [-10.639, -5.006, 11.284], [-8.136, 5.006, 11.284], [-5.006, -1.252, 11.284], [-11.995, -1.043, 11.284], [-16.375, 0.209, 11.284], [-6.362, 2.712, 11.284], [-1.982, 1.46, 11.284], [-10.743, 3.964, 11.284], [-7.614, -2.295, 11.284], [-8.761, 2.503, 9.795], [-5.632, -3.755, 9.795], [-14.394, -1.252, 9.795], [-10.013, -2.503, 9.795], [-11.265, -7.51, 9.795], [-4.381, 1.252, 9.795], [-11.369, 1.46, 9.795], [-8.24, -4.798, 9.795], [-5.737, 5.215, 9.795], [-12.62, -3.546, 9.795], [-2.608, -1.043, 9.795], [-6.988, 0.209, 9.795], [-8.136, 5.006, 8.346], [-5.006, -1.252, 8.346], [-13.768, 1.252, 8.346], [-9.387, 0.0, 8.346], [-10.639, -5.006, 8.346], [-15.02, -3.755, 8.346], [-10.743, 3.964, 8.346], [-7.614, -2.295, 8.346], [-16.375, 0.209, 8.346], [-11.995, -1.043, 8.346], [-1.982, 1.46, 8.346], [-6.362, 2.712, 8.346], [-11.265, -7.51, 7.0], [-4.381, 1.252, 7.0], [-5.632, -3.755, 7.0], [-8.761, 2.503, 7.0], [-10.013, -2.503, 7.0], [-14.394, -1.252, 7.0], [-2.608, -1.043, 7.0], [-6.988, 0.209, 7.0], [-8.24, -4.798, 7.0], [-11.369, 1.46, 7.0], [-12.62, -3.546, 7.0], [-5.737, 5.215, 7.0]]}, "structure_after_dft": {"cell_A": [[-7.51, 7.51, 0.0], [-11.265, -7.51, 0.0], [0.0, 0.0, 28.099]], "symbols": ["Sn", "Sn", "O", "O", "Sn", "Sn", "O", "O", "Sn", "Sn", "O", "O", "Sn", "Sn", "O", "O", "Sn", "Sn", "O", "O", "Sn", "Sn", "O", "O", "Sn", "Sn", "O", "O", "Sn", "Sn", "O", "O", "Sn", "Sn", "O", "O", "Sn", "Sn", "O", "O", "Ti", "Ti", "Ti", "Ti", "Ti", "Ti", "Ti", "Ti", "Ti", "Ti", "Ti", "Ti", "Ti", "Ti", "Ti", "Ti", "Ti", "Ti", "Ti", "Ti", "Ti", "Ti", "Ti", "Ti", "Ti", "Ti", "Ti", "Ti", "Ti", "Ti", "Ti", "Ti", "Ti", "Ti", "Ti", "Ti", "Ti", "Ti", "Ti", "Ti", "Ti", "Ti", "Ti", "Ti", "Ti", "Ti", "Ti", "Ti", "Ti", "Ti", "Ti", "Ti", "Ti", "Ti", "Ti", "Ti", "Ti", "Ti", "Ti", "Ti", "Ti", "Ti", "Ti", "Ti", "Ti", "Ti", "Ti", "Ti", "Ti", "Ti", "Ti", "Ti", "Ti", "Ti", "Ti", "Ti", "Ti", "Ti", "Ti", "Ti", "Ti", "Ti", "Ti", "Ti"], "positions_A": [[-23.939, 2.087, 20.436], [-22.314, 3.833, 17.338], [-24.586, 4.744, 17.943], [-22.432, 2.519, 18.956], [-20.908, -2.017, 20.734], [-19.321, -0.189, 18.152], [-21.034, -0.016, 19.362], [-19.156, -1.919, 19.337], [-20.673, 2.031, 20.379], [-19.353, 4.62, 17.934], [-19.851, 3.945, 19.843], [-18.904, 1.456, 19.338], [-20.747, 5.69, 20.589], [-19.371, 8.274, 18.343], [-21.325, 8.337, 19.2], [-19.306, 6.344, 19.154], [-16.751, -2.104, 19.963], [-15.13, -0.098, 17.867], [-16.648, -0.132, 19.298], [-14.735, -2.07, 19.088], [-16.958, 1.904, 19.795], [-14.094, 4.176, 18.024], [-17.165, 5.323, 17.847], [-16.153, 2.022, 17.82], [-16.821, 5.882, 19.873], [-14.736, 8.005, 18.289], [-16.49, 7.919, 19.468], [-14.738, 5.866, 19.145], [-13.449, 1.879, 20.996], [-10.94, 3.902, 16.989], [-13.74, 3.66, 19.972], [-11.51, 1.539, 20.236], [-13.289, 5.672, 20.788], [-11.405, 6.958, 18.182], [-12.918, 7.715, 19.485], [-11.536, 5.473, 19.655], [-9.575, 1.784, 21.004], [-8.054, 3.736, 18.292], [-9.356, 3.532, 19.925], [-6.885, 2.346, 19.3], [-0.064, 0.096, 15.476], [-4.393, 1.228, 15.676], [-5.816, -3.691, 15.515], [-8.628, 2.694, 15.712], [-9.801, -2.305, 16.006], [-14.254, -1.202, 15.553], [-2.615, -1.186, 15.66], [-7.006, 0.077, 15.552], [-8.379, -5.122, 16.038], [-11.465, 1.443, 15.666], [-12.541, -3.622, 15.501], [-6.016, 5.002, 16.134], [-10.592, -5.03, 14.168], [-15.159, -3.646, 14.487], [-5.037, -1.3, 14.19], [-8.101, 4.982, 14.191], [-9.37, 0.056, 14.239], [-13.844, 1.205, 14.223], [-2.01, 1.523, 14.171], [-6.36, 2.669, 14.224], [-7.662, -2.284, 14.144], [-10.705, 3.966, 14.136], [-11.882, -1.004, 14.257], [-16.42, 0.064, 14.284], [-10.013, -2.503, 12.772], [-14.394, -1.252, 12.772], [-4.381, 1.252, 12.772], [-11.265, -7.51, 12.772], [-8.761, 2.503, 12.772], [-5.632, -3.755, 12.772], [-12.62, -3.546, 12.772], [-5.737, 5.215, 12.772], [-6.988, 0.209, 12.772], [-2.608, -1.043, 12.772], [-11.369, 1.46, 12.772], [-8.24, -4.798, 12.772], [-9.387, 0.0, 11.306], [-13.768, 1.252, 11.306], [-15.02, -3.755, 11.306], [-10.639, -5.006, 11.306], [-8.136, 5.006, 11.306], [-5.006, -1.252, 11.306], [-11.995, -1.043, 11.306], [-16.375, 0.209, 11.306], [-6.362, 2.712, 11.306], [-1.982, 1.46, 11.306], [-10.743, 3.964, 11.306], [-7.614, -2.295, 11.306], [-8.761, 2.503, 9.851], [-5.632, -3.755, 9.851], [-14.394, -1.252, 9.851], [-10.013, -2.503, 9.851], [-11.265, -7.51, 9.851], [-4.381, 1.252, 9.851], [-11.369, 1.46, 9.851], [-8.24, -4.798, 9.851], [-5.737, 5.215, 9.851], [-12.62, -3.546, 9.851], [-2.608, -1.043, 9.851], [-6.988, 0.209, 9.851], [-8.136, 5.006, 8.403], [-5.006, -1.252, 8.403], [-13.768, 1.252, 8.403], [-9.387, 0.0, 8.403], [-10.639, -5.006, 8.403], [-15.02, -3.755, 8.403], [-10.743, 3.964, 8.403], [-7.614, -2.295, 8.403], [-16.375, 0.209, 8.403], [-11.995, -1.043, 8.403], [-1.982, 1.46, 8.403], [-6.362, 2.712, 8.403], [-11.265, -7.51, 7.055], [-4.381, 1.252, 7.055], [-5.632, -3.755, 7.055], [-8.761, 2.503, 7.055], [-10.013, -2.503, 7.055], [-14.394, -1.252, 7.055], [-2.608, -1.043, 7.055], [-6.988, 0.209, 7.055], [-8.24, -4.798, 7.055], [-11.369, 1.46, 7.055], [-12.62, -3.546, 7.055], [-5.737, 5.215, 7.055]]}}], "notes_on_the_results": {"notes": ["in the first cell, the contact's top atoms have rearranged, by up to 0.41 Å over the learned potential's relaxation and DFT's, while the slab's underside was held flat, so the barriers and the step in the vacuum level include any change that this makes in the contact", "in the first cell, the atoms of the sheet's lowest plane lie from 1.27 to 2.73 Å over the contact's top plane, and the barriers are means over places that differ by up to 0.51 eV", "in the second cell, the contact's top atoms have rearranged, by up to 0.43 Å over the learned potential's relaxation and DFT's, while the slab's underside was held flat, so the barriers and the step in the vacuum level include any change that this makes in the contact", "in the second cell, the atoms of the sheet's lowest plane lie from 1.28 to 2.64 Å over the contact's top plane, and the barriers are means over places that differ by up to 0.54 eV", "a bond in the sheet has changed by over 10%, so the barriers only say where the free sheet's edges would lie"]}, "run_times": ["starting structure from the learned potential PET-MAD, 2 runs (112 to 124 atoms): 94 to 132 s each on 16 vCPUs (AMD EPYC, Intel Xeon).", "r²SCAN+rVV10 relaxation in our DFT code, 3 runs (112 to 124 atoms): 1,576 to 2,380 s each on 60 vCPUs (AMD EPYC).", "r²SCAN+rVV10 single point in our DFT code, 2 runs (112 to 124 atoms): 143 to 330 s each on 60 vCPUs (AMD EPYC, Intel Xeon).", "r²SCAN+rVV10 single points on the whole and its two parts in our DFT code, 2 runs (112 to 124 atoms): 212 to 230 s each on 60 vCPUs (AMD EPYC)."]}